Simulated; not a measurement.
{"formula": "C7H6FNO4", "space_group": "C2/c", "property": "orbital make-up of the electronic states", "method": {"name": "r²SCAN+rVV10, with Löwdin's projections of the states", "program": "our DFT code", "known_error": "In our tests on 61 crystals, our DFT code and VASP agreed within 0.05 eV on a centre and 1 point on a share nine times in ten, but another choice of orbitals often changes a share by 10 to 60% of itself, and typically moves a centre by 0.1 eV, or by 0.3 for an early metal's d and 0.7 for a metal's p."}, "notes": ["Our DFT code projects the states on free atoms' orbitals, made orthogonal by Löwdin's method, and our own script averages over energy, so counts and shares are approximate.", "A shell's centre is the mean energy of the middle 80% of its filled states, over all its element's atoms, and its marks are the means around their 10% and 90% points. Its count includes its share of the bonds, so a formally empty shell has one too.", "Energies are from the valence-band top, and states are counted down to −12 eV. A shell may have gaps between its marks, so its centre is a mean and needn't be a level. Weight in a distant band can pull a mark far out, and the centre too.", "The shares of the highest filled and the lowest empty state are means over any states that are degenerate with them. Those within 0.3 eV can differ, since a flatter band nearby can outweigh that state.", "The rest of the states lies in shells that aren't named, such as most elements' outer s, or in no orbital, as between the atoms.", "The remaining notes are on the crystal's structure and ground state.", "In a crystal of molecules, the gap in r²SCAN+rVV10 was typically 35 to 45% narrower than by G₀W₀ in our tests."], "caution": "Some of these results are doubtful; see the notes after them.", "values": {"filled_shells": {"C 2p": {"electrons_per_atom": 2.5, "centre_eV": -5.03, "lower_mark_eV": -10.0, "upper_mark_eV": -1.1}, "H 1s": {"electrons_per_atom": 0.5, "centre_eV": -6.36, "lower_mark_eV": -10.5, "upper_mark_eV": -3.2}, "O 2p": {"electrons_per_atom": 4.7, "centre_eV": -2.94, "lower_mark_eV": -7.5, "upper_mark_eV": -0.1}, "N 2p": {"electrons_per_atom": 3.6, "centre_eV": -6.17, "lower_mark_eV": -11.2, "upper_mark_eV": -1.7}, "F 2p": {"electrons_per_atom": 5.7, "centre_eV": -2.11, "lower_mark_eV": -4.6, "upper_mark_eV": -1.4}}, "shares_within_0.3_eV_of_the_valence_band_top_percent": {"O 2p": 87, "C 2p": 8, "N 2p": 1, "F 2p": 1, "the rest": 3}, "shares_within_0.3_eV_of_the_conduction_band_bottom_percent": {"C 2p": 76, "N 2p": 11, "O 2p": 10, "the rest": 3}, "shares_of_the_highest_filled_state_percent": {"O 2p": 85, "C 2p": 9, "N 2p": 1, "F 2p": 1, "the rest": 4}, "shares_of_the_lowest_empty_state_percent": {"C 2p": 73, "N 2p": 19, "O 2p": 4, "the rest": 4}}, "structure": {"cell": {"a": 11.403, "b": 11.429, "c": 5.861, "beta": 107.17}, "sites": [["C", "4e", 0, 0.085, 0.25], ["C", "8f", 0.1006, 0.2667, 0.2355], ["C", "8f", 0.1033, 0.1456, 0.2366], ["C", "8f", 0.2154, 0.0799, 0.2308], ["H", "4e", 0, -0.0099, 0.25], ["H", "4e", 0, 0.4158, 0.25], ["H", "8f", 0.1147, 0.3986, 0.7604], ["H", "8f", 0.1765, 0.3213, 0.2253], ["O", "8f", 0.1915, 0.3513, 0.7619], ["O", "8f", 0.2163, 0.0266, 0.7229], ["N", "4e", 0, 0.3227, 0.25], ["F", "4e", 0, 0.547, 0.25]], "relaxed_in": "r²SCAN+rVV10", "starting_structure": "a measured one from the Crystallography Open Database"}, "ground_state": {"method": "r²SCAN+rVV10", "program": "our DFT code", "energy_above_hull_meV_per_atom": 161, "magnetic_order": "none"}, "notes_on_the_results": {"notes": ["What a shell has below the lowest energy that is counted, as in the 2s bands of N, O and F, is left out, so its count can be short. That limit may run through a band here, so the marks and centres of C 2p, H 1s and N 2p may depend on it.", "The remaining notes are on the crystal's structure and ground state.", "Its volume ends 6% smaller than in the measured structure from which it began. The calculation leaves out thermal and zero-point expansion."]}, "run_times": {"this_property": ["Our DFT code, r²SCAN+rVV10 single point with density of states (38 atoms, 80 k-points, 490-point k-mesh for the density of states): 36 s on 16 vCPUs (AMD EPYC)."]}}